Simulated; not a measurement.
{"formula": "CsPdTe", "space_group": "C2/m", "property": "plasma frequency and Fermi velocity", "method": {"name": "r²SCAN+rVV10", "program": "The DFT code and BoltzTraP2 26.3.1", "known_error": "In our tests on 28 metals, its plasma frequencies missed the measured ones by 13% in the median and were mostly too high, most of all in the magnets Fe and FeSn, at 1.7 and 2.6 times the measured."}, "notes": ["BoltzTraP2 interpolated the bands from 4322 irreducible k-points. The sums over the Fermi surface are at 300 K, without spin–orbit coupling. The plasma frequency is Drude's, unscreened. All electrons are taken to have one mean free path λ, which isn't calculated. Correlations that make electrons heavier are left out."], "caution": "Some of these results are doubtful; see the notes after them.", "values": {"plasma_frequency_eV": 2.82, "rms_fermi_velocity_1e5_m_per_s": 5.81, "resistivity_times_mean_free_path_1e-16_ohm_m2": 38.5, "lowest_plasma_frequency_eV": 0.2, "highest_plasma_frequency_eV": 4.42, "resistivity_times_mean_free_path_along_best_axis_1e-16_ohm_m2": 16.4, "resistivity_times_mean_free_path_along_worst_axis_1e-16_ohm_m2": null}, "structure": {"cell": {"a": 14.124, "b": 4.632, "c": 6.77, "beta": 107.48}, "sites": [["Cs", "4i", 0.1046, 1, 0.2935], ["Pd", "4i", 0.2085, 1, 0.8954], ["Te", "4i", 0.3731, 1, 0.2206]], "relaxed_in": "r²SCAN+rVV10", "starting_structure": "a calculated one from the Open Quantum Materials Database"}, "ground_state": {"method": "r²SCAN+rVV10", "program": "dft", "energy_above_hull_meV_per_atom": 16, "magnetic_order": "none"}, "notes_on_the_results": {"notes": ["The plasma frequency is 4.42 eV along b, 2.05 at 24° from [101] and 0.20 at 16° from [10−1], with a root mean square of 2.82. On their own k-mesh, these sums have 0.32 states per eV and atom at the Fermi level.", "The resistivity times λ is 16.4 × 10⁻¹⁶ Ω m² along b, 59.1 at 24° from [101] and 6700 at 16° from [10−1], with a harmonic mean of 38.5. A product of over 999 isn't given as a value, since it is only rough, and the k-mesh's noise can make it far too low.", "A plasma frequency under 0.2 eV may be mostly the k-mesh's noise.", "The remaining notes are on the crystal's structure and ground state.", "The crystal's relaxation began in space group P-1 with 6 atoms in the primitive cell, and ended within 0.03 Å of the higher symmetry of space group C2/m."]}, "run_times": {"this_property": ["r²SCAN+rVV10 single point with band energies, 8 runs (6 atoms, 210 k-points): from 7 s (bands at 196 k-points) to 31 s (bands at 2,161 k-points) on 16 vCPUs (AMD EPYC), summing to 2.3 min.", "BoltzTraP2, band interpolation and Boltzmann transport, 3 runs (6 atoms, 3 bands): from 4 s (196 irreducible k-points) to 10 s (1,430 irreducible k-points) on 4 vCPUs (AMD EPYC), summing to 18 s.", "BoltzTraP2, band interpolation and Boltzmann transport (6 atoms, 3 bands, 4,322 irreducible k-points): 58 s on 32 vCPUs (AMD EPYC).", "Together these used 69 vCPU-minutes."]}}